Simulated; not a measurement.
{"formula": "Y3Zr3CuTe2", "space_group": "P-62m", "property": "magnetic ordering temperature, exchange couplings and magnons", "method": {"name": "r²SCAN linear response, with a classical Monte Carlo", "program": "The DFT code and UppASD 6.0.2"}, "notes": ["The spins are turned slightly, with all the electrons free to relax, and the energy is mapped on E = −Σ J e·e over pairs of unit vectors, so a positive J favours parallel spins.", "The model leaves out anisotropy, which can hold a collinear order against a small gain.", "The Curie–Weiss temperature is much rougher than an ordering temperature, and can have the wrong sign where couplings compete.", "A coupling's neighbours are the number of such pairs that an atom of its first site has, on average.", "The values leave out spin–orbit coupling."], "caution": "Some of these results are doubtful; see the notes after them.", "structure": {"cell": {"a": 7.935, "c": 4.037}, "sites": [["Y", "3f", 0.3983, 0, 0], ["Zr", "3g", 0.7725, 0, 0.5], ["Cu", "1a", 0, 0, 0], ["Te", "2d", "1/3", "2/3", 0.5]], "relaxed_in": "r²SCAN", "starting_structure": "a calculated one from the Open Quantum Materials Database"}, "values": {"curie_temperature_K": null, "mean_field_temperature_K": null, "curie_weiss_temperature_K": 9.8, "model_keeps_the_order": false, "magnon_bandwidth_meV": null, "mean_spins_with_what_they_induce_μB": {"Zr": 0.16, "Cu": 0.12}, "chief_couplings": [{"pair": "Zr–Cu", "distance_Å": 2.71, "neighbours": 2, "J_meV": 0.9}, {"pair": "Zr–Cu", "distance_Å": 6.32, "neighbours": 2, "J_meV": 0.09}, {"pair": "Zr–Zr", "distance_Å": 3.13, "neighbours": 2, "J_meV": -0.2}, {"pair": "Zr–Zr", "distance_Å": 4.04, "neighbours": 2, "J_meV": -0.45}, {"pair": "Zr–Zr", "distance_Å": 5.11, "neighbours": 4, "J_meV": 0.24}, {"pair": "Zr–Zr", "distance_Å": 6.79, "neighbours": 8, "J_meV": -0.04}, {"pair": "Cu–Cu", "distance_Å": 4.04, "neighbours": 2, "J_meV": 0.59}]}, "ground_state": {"method": "r²SCAN", "program": "dft", "energy_above_hull_meV_per_atom": 66, "magnetic_order": "ferromagnetic", "kind_of_order_is_decided_in_this_method": false}, "notes_on_the_results": {"notes": ["No d or f shell in it has a moment of over 0.25 μB, so the model takes the atoms with the largest moments for its spins. Such moments needn't act as rigid spins, so its temperatures may be far off.", "In this calculation it is a metal.", "All of one atom's couplings add up to: Zr +1.74, Cu +6.77 meV. The model fades them out between 12 and 24 Å, and each sum is of the faded ones, though the chief couplings are given whole.", "Cooled in UppASD, the model ends in a spiral or canted state, 0.02 meV per spin below this order. That gain is 1.6% of the cooled state's energy. In that state the Zr–Cu pairs at 2.71 Å that are parallel in this order have a mean cosine of +0.89, and the Zr–Zr pairs at 4.04 Å that are parallel in this order have a mean cosine of +0.58.", "In a classical Monte Carlo (UppASD) the cooled state orders at 4.0 K, against 15 K in mean field. Since that state isn't the collinear order that was calculated, neither of its temperatures is given as a value. Couplings from small turns may not hold so far from the calculated order, so they suggest only that turning some spins would lower it. Moments this small change their size as they turn, which the model leaves out, so the temperatures may be wrong by a factor of two or more.", "The response is on a k-mesh of 588 points, with a smearing of 0.1 eV.", "A metal's distant couplings converge slowly. In our test on 142 metals of up to 16 atoms, by the force theorem, a k-mesh 1.5 times as fine, with the couplings faded out by 36 Å, changed the mean-field temperature by a median 1%. It changed those stiffnesses and magnon speeds that we would give as values by a median 3%, and one in ten by over 14%, and it reversed the order's stability against small turns in 9 of the metals.", "The remaining notes are on the crystal's structure and ground state.", "The magnetic order is undecided, since the lowest states are too close to rank with confidence. DFT often gives a metal weak moments that the real one lacks, so this one's may not be real."]}, "run_times": {"this_property": ["r²SCAN single point (9 atoms, 112 k-points, spin-polarised, light settings): 21 s on 4 vCPUs (AMD EPYC).", "r²SCAN single point with exchange couplings (9 atoms, 588 k-points, spin-polarised): 64 min on 16 vCPUs (Intel Xeon).", "UppASD, classical Heisenberg Monte Carlo temperature scan with the model's ground state (4 spins and 2,093 couplings per cell, supercells of some thousands of spins): 5.7 min on 2 vCPUs (AMD EPYC).", "Together these used 17 vCPU-hours."]}}